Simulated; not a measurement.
{"formula": "Ca2Cu(Te2O4F2)(TeO3)2", "space_group": "P-1", "property": "band gap", "method": {"name": "HSE06, without phonons or spin–orbit coupling, but for the values that name the coupling", "program": "dft", "known_error": "In our tests on nine magnetic oxides of copper, HSE06's gap was always wider than the measured one, by 1.4 eV on average."}, "notes": ["Whether the gap is direct is judged in the zone of the magnetic cell, which is twice as large as the crystal's primitive cell and folds its bands.", "Excitations within a partly filled d shell can absorb light far below this gap.", "That is with the moments along c, and is only an estimate, since a magnet's band edges may be other states in the two methods.", "The remaining notes are on the crystal's structure and ground state.", "r²SCAN binds monovalent Cu in oxides too weakly against divalent Cu and the metal, by about 0.1 eV for each Cu atom in our test against measurement. So it makes Cu₂O unstable against CuO and Cu, though the real one is stable.", "r²SCAN can choose the wrong magnetic order, or give one to a crystal that really has none."], "caution": "The crystal's structure or ground state is in some doubt; see the notes after the results.", "values": {"band_gap_eV": 4.05, "gap_type": "indirect", "least_direct_gap_eV": 4.08, "band_gap_with_spin_orbit_eV": 4.04, "sizes_of_the_largest_moments_within_atomic_spheres_μB": {"Cu": 0.74}}, "structure": {"cell": {"a": 5.371, "b": 7.252, "c": 9.071, "alpha": 67.15, "beta": 77.5, "gamma": 75.59}, "sites": [["Ca", "2i", 0.185, 0.0956, 0.5882], ["Cu", "1a", 0, 0, 0], ["Te", "2i", 0.3506, 0.5434, 0.6594], ["Te", "2i", 0.3846, 0.168, 0.1247], ["O", "2i", 0.1068, 0.0281, 0.1785], ["O", "2i", 0.162, 0.7908, 0.5532], ["O", "2i", 0.324, 0.4001, 0.5267], ["O", "2i", 0.3352, 0.0518, 0.8752], ["O", "2i", 0.4297, 0.1483, 0.3278], ["F", "2i", -0.0166, 0.5455, 0.207]], "relaxed_in": "r²SCAN", "starting_structure": "a calculated one from the Open Quantum Materials Database"}, "ground_state": {"method": "r²SCAN", "program": "dft", "energy_above_hull_meV_per_atom": 42, "band_gap_eV": 1.85, "band_gap_with_spin_orbit_eV": 1.85, "magnetic_order": "antiferromagnetic"}, "notes_on_the_results": {"notes": ["The gap with spin–orbit coupling is HSE06's, less the 0.01 eV that the coupling takes from the gap in r²SCAN on this structure.", "The remaining notes are on the crystal's structure and ground state.", "The crystal's relaxation moved far from the starting structure."]}, "run_times": {"this_property": ["HSE06 single point with band energies (38 atoms, 12 k-points, bands at 7 k-points, spin-polarised): 93 s on 32 vCPUs (AMD EPYC)."]}}